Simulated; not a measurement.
{"formula": "BiMnO4", "space_group": "Cmcm", "property": "electric field gradients and quadrupole couplings", "method": {"name": "r²SCAN+U (U = 1.7 eV on Mn)", "program": "dft", "known_error": "In our tests on 74 crystals, none a known magnet or with a U, 83 quadrupole couplings lay typically 10% from the measured ones, but small ones can be far off, and in four salts with nearly degenerate d orbitals Fe's Mössbauer splittings were mostly 1.6 to 3 times too large."}, "notes": ["The gradients are for atoms at rest. Vzz is the tensor's principal value of largest size. A coupling is the size of eQVzz/h, for the isotope's tabulated quadrupole moment Q (Stone, IAEA, INDC(NDS)-0833, 2021, and for Bi arXiv:2503.19488). A site's number counts its element's sites in the structure's order. The gradients are calculated with harder PAW data than usual, which can change the gradients at elements other than Bi by about a tenth.", "Spin–orbit coupling is left out, which can move the gradients at and beside Bi. In our tests it moved some heavy elements' by next to nothing, and Bi's in Bi₂Se₃ by over half.", "The gradients are those of the magnetic state, whose order, uneven filling of the orbitals or slight distortion can give a site a gradient or an asymmetry that the structure's symmetry forbids. Where it makes a site's atoms differ, the largest is given. An NQR line leaves out the hyperfine field of that order, which would split it.", "The remaining notes are on the crystal's structure and ground state.", "In our tests on oxides, the gap in r²SCAN with a U missed measured ones by 0.5 eV on average, and was about as often too wide as too narrow.", "With spin–orbit coupling a gap in r²SCAN+U is usually too narrow, so it needn't be nearer the real one than the gap without.", "r²SCAN+U can choose the wrong magnetic order, or give one to a crystal that really has none."], "caution": "Some of these results are doubtful; see the notes after them.", "values": {"sites": {"Bi": {"Vzz_1e21_V_per_m2": -16.5, "asymmetry": 0.13, "Vzz_axis": "along b", "isotope": "209Bi", "quadrupole_coupling_size_MHz": 169, "highest_NQR_line_MHz": 28.1}, "Mn": {"Vzz_1e21_V_per_m2": -0.82, "asymmetry": 0.5, "isotope": "55Mn", "quadrupole_coupling_size_MHz": 6.55, "highest_NQR_line_MHz": 1.88}, "O1": {"Vzz_1e21_V_per_m2": 7.31, "asymmetry": 0.9, "isotope": "17O", "quadrupole_coupling_size_MHz": 4.53, "highest_NQR_line_MHz": 1.22}, "O2": {"Vzz_1e21_V_per_m2": -6.78, "asymmetry": 0.98, "isotope": "17O", "quadrupole_coupling_size_MHz": 4.2, "highest_NQR_line_MHz": 1.12}}}, "structure": {"cell": {"a": 7.206, "b": 6.623, "c": 7.297}, "sites": [["Bi", "4c", 0, 0.1078, 0.25], ["Mn", "4c", 0, 0.6433, 0.25], ["O", "8f", 0, 0.1823, 0.5758], ["O", "8g", 0.1885, 0.4975, 0.25]], "relaxed_in": "r²SCAN+U (U = 1.7 eV on Mn)", "starting_structure": "a calculated one from the Open Quantum Materials Database"}, "ground_state": {"method": "r²SCAN+U", "program": "dft", "energy_above_hull_meV_per_atom": 186, "magnetic_order": "antiferromagnetic"}, "notes_on_the_results": {"notes": ["By Löwdin's projections, Bi's p orbital along the axis of Vzz holds 0.53 electrons, and the two across it 0.48 each on average. These counts move charge from anions to cations, so they compare only between sites with like neighbours, and to about 0.03 electron. In our tests an imbalance of under 0.2 electron followed the gradient poorly.", "Where the asymmetry is near 1, Vzz's sign and axis say little.", "The remaining notes are on the crystal's structure and ground state.", "Another structure of this formula, one built by analogy with a form of BiVO₄, in space group I4_1/amd, lies 13 meV per atom below the crystal.", "The electrons with a U may settle in several states, and this is the lowest that a search found in this cell."]}, "run_times": {"this_property": ["r²SCAN+U single point with electric field gradients (12 atoms, 216 k-points, spin-polarised, 800 eV cutoff): 88 s on 4 vCPUs (AMD EPYC).", "r²SCAN+U single point (12 atoms, 216 k-points, spin-polarised): 40 s on 4 vCPUs (AMD EPYC).", "Together these used 8.5 vCPU-minutes."]}}